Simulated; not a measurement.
{"formula": "Li2TiTaIr2Ga2", "space_group": "P-4m2", "property": "Bader charges", "method": {"name": "r²SCAN, with Bader's analysis of the density", "program": "our DFT code", "known_error": "In our tests on over 100 crystals, our DFT code's and VASP's mean charges of an element differed by 0.01 e in the median, and by about 0.3 e at most, in perchlorates, where our DFT code's match a calculation with all the electrons."}, "notes": ["Sites are numbered by element in the order of the structure's list, and are given only where an element's atoms differ by 0.05 e or more.", "A Bader charge is not an oxidation state: in a salt it's usually smaller, and in an alloy it also counts how the atoms share the space.", "Our own script averages the atoms' charges, and gives any maximum of the density on a bond between two like atoms of a non-metal or metalloid to those atoms.", "Electrons between the atoms, as in an electride, count as an atom's unless the density has a maximum there.", "The values leave out spin–orbit coupling."], "structure": {"cell": {"a": 4.315, "c": 6.086}, "sites": [["Li", "2g", 0, 0.5, 0.2403], ["Ti", "1a", 0, 0, 0], ["Ta", "1c", 0.5, 0.5, 0.5], ["Ir", "2g", 0, 0.5, 0.7468], ["Ga", "1b", 0.5, 0.5, 0], ["Ga", "1d", 0, 0, 0.5]], "relaxed_in": "r²SCAN", "starting_structure": "a calculated one from the Open Quantum Materials Database"}, "values": {"mean_charges_e": {"Li": 0.83, "Ti": 1.37, "Ta": 1.24, "Ir": -2.18, "Ga": 0.04}, "charges_of_unlike_sites_e": {"Ga1": -0.03, "Ga2": 0.12}, "mean_basin_volumes_Å3": {"Li": 3.0, "Ti": 10.8, "Ta": 15.0, "Ir": 25.6, "Ga": 15.1}}, "ground_state": {"method": "r²SCAN", "program": "our DFT code", "energy_above_hull_meV_per_atom": 0, "magnetic_order": "none"}, "run_times": {"this_property": ["Our DFT code, r²SCAN single point with Bader charges (8 atoms, 768 k-points): 19 s on 4 vCPUs (AMD EPYC)."]}}